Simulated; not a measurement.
{"formula": "Ir0.254Pt0.746", "space_group": "Fm-3m", "property": "random alloy", "of": {"alloy": "Ir1-xPtx", "x": 0.746}, "method": {"name": "r²SCAN on a special quasirandom cell of 63 atoms, at 0 K and without the entropy of mixing", "program": "The DFT code, and icet 4.0 for the arrangement", "known_error": "In our tests on six alloys of two metals, the mixing energy missed the measured or fitted one by 17 meV per atom on average, and by 48 in Cu–Au."}, "notes": ["Neither end member was found to have moments, and the cell was calculated without spin.", "The distances are means over each shared site's 12 nearest atoms.", "The formation energy is relative to fcc Pt and fcc Ir.", "Our list of phases has no other structure of this formula, so none was compared."], "structure": {"cell": {"a": 3.916}, "sites": [[{"Ir": 0.254, "Pt": 0.746}, "4a", 0, 0, 0]], "relaxed_in": "r²SCAN", "starting_structure": "one between the relaxed Ir and Pt, both begun in the structure of Ir, which is a measured one from the Crystallography Open Database"}, "values": {"mixing_energy_meV_per_atom": 50.7, "interaction_parameter_eV_per_shared_site": 0.268, "formation_energy_eV_per_atom": 0.051, "density_g_per_cm3": 21.5, "volume_Å3_per_atom": 15.01, "volume_above_vegards_law_percent": 0.0, "mean_nearest_neighbour_distances_Å": {"Ir–Ir": 2.73, "Ir–Pt": 2.76, "Pt–Pt": 2.78}}, "ground_state": {"method": "r²SCAN", "program": "dft", "energy_above_hull_meV_per_atom": 51}, "notes_on_the_results": {"notes": ["The mixing energy takes the end members on the cell's own k-points, and would be 50.0 meV per atom with them on their usual meshes. In our tests on small cells of metals, the k-points left errors of up to 4 meV per atom in the mixing energy.", "The structure is the supercell's average, in Ir's symmetry, and the atoms lie up to 0.07 Å from its sites. A learned potential took the relaxation's first steps, and DFT finished it."]}, "run_times": {"this_property": ["r²SCAN single point, 14 runs: from 1 s (1 atom, 16×16×16 k-mesh, light settings) to 37 s (1 atom, 7,560 k-points) on 4 vCPUs, summing to 1.8 min.", "r²SCAN single point (63 atoms, 120 k-points): 49 min on 16 vCPUs (AMD EPYC).", "r²SCAN relaxation, 6 runs (1 atom): from 1 s (13×13×13 k-mesh, 2 steps) to 7 s (24×24×24 k-mesh, 4 steps) on 4 vCPUs (AMD EPYC), summing to 27 s.", "r²SCAN relaxation (63 atoms, 48 k-points, 5 steps): 69 min on 16 vCPUs (AMD EPYC).", "r²SCAN single point with band energies, 2 runs (1 atom, 14×14×14 k-mesh): 2 s (bands at 413 k-points) and 2 s (bands at 376 k-points) on 4 vCPUs.", "r²SCAN single point with density of states (1 atom, 21×21×21 k-mesh): 2 s on 4 vCPUs (AMD EPYC).", "r²SCAN+SOC single point with density of states (1 atom, 21×21×21 k-mesh): 8 s on 4 vCPUs (AMD EPYC).", "The learned potential PET-MAD, first guess at the structure, which DFT may not use (1 atom): 10 s on 4 vCPUs (AMD EPYC).", "The learned potential PET-MAD, relaxations of the shaken end members, with the choice of their supercell (63 atoms): 66 s on 4 vCPUs (AMD EPYC).", "icet and the learned potential PET-MAD, search for a special quasirandom structure, and its relaxation to start DFT from (63 atoms): 37 s on 4 vCPUs (AMD EPYC).", "Together these used 32 vCPU-hours.", "Of these, the runs added for a random alloy's supercell used 32 vCPU-hours.", "Its runs, timed or not, include those on its pure end members."]}}